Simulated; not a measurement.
{"formula": "Ga4SbAs3", "space_group": "P-43m", "property": "orbital make-up of the electronic states", "method": {"name": "r²SCAN+rVV10, with Löwdin's projections of the states", "program": "our DFT code", "known_error": "In our tests on 61 crystals, our DFT code and VASP agreed within 0.05 eV on a centre and 1 point on a share nine times in ten, but another choice of orbitals often changes a share by 10 to 60% of itself, and typically moves a centre by 0.1 eV, or by 0.3 for an early metal's d and 0.7 for a metal's p."}, "notes": ["Our DFT code projects the states on free atoms' orbitals, made orthogonal by Löwdin's method, and our own script averages over energy, so counts and shares are approximate.", "A shell's centre is the mean energy of the middle 80% of its filled states, over all its element's atoms, and its marks are the means around their 10% and 90% points. Its count includes its share of the bonds, so a formally empty shell has one too.", "Energies are from the valence-band top, and states are counted down to −17 eV. A shell may have gaps between its marks, so its centre is a mean and needn't be a level. Weight in a distant band can pull a mark far out, and the centre too.", "The shares of the highest filled and the lowest empty state are means over any states that are degenerate with them. Those within 0.3 eV can differ, since a flatter band nearby can outweigh that state.", "The rest of the states lies in shells that aren't named, such as most elements' outer s, or in no orbital, as between the atoms.", "These states are calculated without spin–orbit coupling, which would split Sb 5p, and could mix or swap the make-up of the band edges.", "The remaining notes are on the crystal's structure and ground state.", "The ground state's two gaps alone don't show whether spin–orbit coupling has inverted the bands.", "With spin–orbit coupling a gap in r²SCAN+rVV10 is usually too narrow, unless the bands are inverted, so it needn't be nearer the real one than the gap without."], "caution": "Some of these results are doubtful; see the notes after them.", "values": {"filled_shells": {"Ga 4s": {"electrons_per_atom": 1.1, "centre_eV": -7.07, "lower_mark_eV": -11.9, "upper_mark_eV": -3.7}, "Ga 4p": {"electrons_per_atom": 1.9, "centre_eV": null, "lower_mark_eV": null, "upper_mark_eV": -1.3}, "Sb 5s": {"electrons_per_atom": 1.4, "centre_eV": -9.48, "lower_mark_eV": -11.0, "upper_mark_eV": -4.9}, "Sb 5p": {"electrons_per_atom": 3.4, "centre_eV": -2.83, "lower_mark_eV": -6.6, "upper_mark_eV": -0.9}, "As 4s": {"electrons_per_atom": 1.4, "centre_eV": -11.19, "lower_mark_eV": -12.8, "upper_mark_eV": -6.7}, "As 4p": {"electrons_per_atom": 3.6, "centre_eV": -3.26, "lower_mark_eV": -6.6, "upper_mark_eV": -1.2}}, "shares_within_0.3_eV_of_the_valence_band_top_percent": {"As 4p": 56, "Sb 5p": 25, "Ga 4p": 17, "the rest": 2}, "shares_within_0.3_eV_of_the_conduction_band_bottom_percent": {"Ga 4s": 34, "As 4s": 29, "Ga 4p": 25, "As 4p": 8, "Sb 5p": 1, "the rest": 3}, "shares_of_the_highest_filled_state_percent": {"As 4p": 59, "Sb 5p": 25, "Ga 4p": 14, "the rest": 2}, "shares_of_the_lowest_empty_state_percent": {"Ga 4s": 43, "As 4s": 34, "Ga 4p": 20, "the rest": 2}}, "structure": {"cell": {"a": 5.764}, "sites": [["Ga", "4e", 0.2584, 0.2584, 0.2584], ["Sb", "1a", 0, 0, 0], ["As", "3c", 0, 0.5, 0.5]], "relaxed_in": "r²SCAN+rVV10", "starting_structure": "an ordered model of a disordered alloy, made by putting other elements into a structure from the Materials Project or the Crystallography Open Database and relaxing it with the learned potential PET-OMat"}, "ground_state": {"method": "r²SCAN+rVV10", "program": "our DFT code", "energy_above_hull_meV_per_atom": 29, "magnetic_order": "none"}, "notes_on_the_results": {"notes": ["Part of Ga 4p lies far down, among the s bands, which pull its lower mark down to −11.4 eV, and can pull its centre too, which comes out at −4.40 eV, so neither is given as a value.", "At the conduction-band bottom the band is so light that few k-points lie near it, so the shares within 0.3 eV of it may be off by 10 points.", "The remaining notes are on the crystal's structure and ground state.", "In r²SCAN+rVV10, a gap as narrow as this crystal's is often half the real one, or less."]}, "run_times": {"this_property": ["Our DFT code, r²SCAN+rVV10 single point with density of states (8 atoms, 5×5×5 k-mesh, 10×10×10 k-mesh for the density of states): 12 s on 16 vCPUs (AMD EPYC)."]}}